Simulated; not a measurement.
{"formula": "TaFeOsGa", "space_group": "F-43m", "property": "band gap", "method": {"name": "HSE06, without phonons or spin–orbit coupling, but for the values that name the coupling", "program": "dft", "known_error": "In our tests on eight compounds of Cr, Fe, Co or Ni without moments, HSE06's gap was always wider than the measured one, by 0.5 to 2.3 eV, about as much as it lay above plain r²SCAN's."}, "notes": ["In our tests on eight semiconductors of Ru or Ir, HSE06's gaps were 0.3 eV wider than measured on average, and r²SCAN's were the nearer in six.", "The change that spin–orbit coupling makes to the gap is from HSE06 made self-consistent with it.", "The remaining notes are on the crystal's structure and ground state.", "r²SCAN puts the magnetic metals Cr, Fe and Co too low in energy beside many of their compounds, so one that has been made can seem unstable, most of all where that element is among its competing phases."], "values": {"band_gap_eV": 1.13, "gap_type": "indirect", "valence_top_at": "Γ", "conduction_bottom_at": "X", "least_direct_gap_eV": 1.75, "least_direct_gap_at": "Γ", "band_gap_with_spin_orbit_eV": 1.1, "least_direct_gap_with_spin_orbit_eV": 1.72}, "structure": {"cell": {"a": 6.062}, "sites": [["Ta", "4a", 0, 0, 0], ["Fe", "4c", 0.25, 0.25, 0.25], ["Os", "4d", 0.75, 0.75, 0.75], ["Ga", "4b", 0.5, 0.5, 0.5]], "relaxed_in": "r²SCAN", "starting_structure": "a calculated one from the Open Quantum Materials Database"}, "ground_state": {"method": "r²SCAN", "program": "dft", "energy_above_hull_meV_per_atom": 43, "band_gap_eV": 0.42, "band_gap_with_spin_orbit_eV": 0.38, "magnetic_order": "none"}, "run_times": {"this_property": ["HSE06 single point with band energies (4 atoms, 7×7×7 k-mesh, bands at 2 k-points): 16 s on 16 vCPUs (Intel Xeon).", "HSE06 single point (4 atoms, 4×4×4 k-mesh): 11 s on 16 vCPUs (Intel Xeon).", "HSE06+SOC single point (4 atoms, 4×4×4 k-mesh): 27 s on 16 vCPUs (Intel Xeon).", "Together these used 14 vCPU-minutes."]}}